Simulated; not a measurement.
{"formula": "TbMnO3", "space_group": "Pnma", "property": "the electronic and static permittivities, Born charges and optical vibrations at Γ", "method": {"name": "the dielectric response, starting from the crystal as relaxed in PBE0", "program": "our DFT code", "run_in": "PBE0", "as_run": ["Our DFT code calculated the response to a field and the vibrations at Γ by perturbation theory in PBE0, for the relaxed crystal, in its magnetic order. The force constants come from a coarser k-mesh than usual, on which soft polar vibrations come out too soft."], "by_quantity": ["birefringence: PBE0, of the electrons alone, at long wavelengths; in size", "refractive index: PBE0, of the electrons alone, at long wavelengths"], "in_general": "Perturbation theory gives the electronic permittivity and, except in most magnets, the Born charges. Where it can't take the ground state's functional, another stands in. Harmonic vibrations give the ions' part. Against measurements, r²SCAN's electronic permittivity was typically 5% off (HSE06's 2%), at worst 31% high or 66% low, and the top frequency 3%. Across 120 crystals, r²SCAN's static permittivity was typically 4% off below 20, and 21% above. Our DFT code gives the electrons' response and force constants. A repeat uses VASP. Our own scripts take slopes where runs give only forces or Berry phases, impose symmetry and sum rules, find the modes, and apply Gonze and Lee's formulas.", "caveats": ["Our PAW files hold the 4f electrons of Tb in the core, as those of a trivalent ion, so its 4f moments and levels are left out unless a method treats that shell by name."]}, "notes": ["Our DFT code calculated the response to a field and the vibrations at Γ by perturbation theory in PBE0, for the relaxed crystal, in its magnetic order. The force constants come from a coarser k-mesh than usual, on which soft polar vibrations come out too soft."], "values": {"electronic_permittivity": 4.76, "static_permittivity": 17.4, "refractive_index": 2.182, "birefringence": 0.085, "lowest_optical_vibration_at_Γ_in_cm⁻¹": 81, "highest_vibration_at_Γ_without_the_longitudinal_shift_in_cm⁻¹": 682, "highest_vibration_at_Γ_with_the_longitudinal_shift_in_cm⁻¹": 733}, "structure": {"cell": {"a": 5.883, "b": 7.331, "c": 5.282}, "sites": [["Tb", "4c", 0.0854, 0.25, 0.483], ["Mn", "4a", 0, 0, 0], ["O", "4c", 0.4646, 0.25, 0.6099], ["O", "8d", 0.1695, 0.5527, 0.7045]], "relaxed_in": "PBE0", "starting_structure": "a measured one from the Crystallography Open Database"}, "notes_on_the_results": {"notes": ["Electronic permittivity ε∞, with the ions held: 4.61 along a, 4.69 along b and 4.98 along c, with a mean of 4.76. Well below the gap and above the vibrations, the mean gives a refractive index of 2.182, and the birefringence is 0.085.", "Born charges in e, as means over directions: Tb +3.84, Mn +3.42 (principal values +2.85, +3.57 and +3.84), O1 −2.38 (principal values −3.30, −2.11 and −1.72), O2 −2.44 (principal values −3.09, −2.22 and −2.01).", "Static permittivity, with the ions free and the cell held: 15.8 along a, 16.6 along b and 19.8 along c, with a mean of 17.4. Of the 12.6 that the ions add to the mean, 2.21 comes from the vibration at 252 cm⁻¹ (kinetic energy 48% O and 42% Mn), 1.91 from that at 215 cm⁻¹ (59% Mn, 21% O and 20% Tb) and 1.70 from that at 163 cm⁻¹ (37% Mn, 35% Tb and 28% O). The lowest vibration that adds 0.1 or more is at 115 cm⁻¹ (71% Tb and 24% Mn), and adds 0.25. The polar vibrations' mean frequency, weighted by what each adds and taken over inverse squares, is 230 cm⁻¹.", "Optical vibrations at Γ, without the longitudinal shift, run from 81 to 682 cm⁻¹, and number 57. The lowest one's kinetic energy is 81% Tb and 16% Mn, and the highest one's 100% O. With the field that a long polar wave brings, the highest frequency in any direction is 733 cm⁻¹, and that vibration's kinetic energy is 79% O and 20% Mn."]}, "run_times": {"this_calculation": ["Our DFT code, PBE0 DFPT Γ-point phonons with their ground state (20 atoms, 24 k-points, spin-polarised): 57 min on 32 vCPUs (AMD EPYC).", "Our DFT code, PBE0 single point (20 atoms, 36 k-points, spin-polarised): 3.9 min on 16 vCPUs (Intel Xeon).", "Our DFT code, PBE0 DFPT permittivity and Born charges with their ground state (20 atoms, 36 k-points, spin-polarised): 11 min on 32 vCPUs (AMD EPYC).", "Together these used 38 vCPU-hours."]}}